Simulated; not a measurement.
{"film": "amorphous Sn–Zn oxide (Sn:Zn = 1:2)", "defect": "one added H", "series": "Added H atoms in amorphous Sn–Zn oxide (Sn:Zn = 1:2), from site to site", "method": "Plane-wave PAW DFT in our DFT code, at the one k-point (¼, ¼, ¼) and at the film's own fixed lattice. r²SCAN found the structures, with the middle of a smooth cutoff at 330 eV in the searches and then at 540 eV. HSE06, DD-PBE0 and HISS are single points at those structures, at 510 eV. DD-PBE0 has 1/ε∞ = 0.269 of exact exchange, by the film's calculated ε∞, and HISS is a double range-separated hybrid. An even number of electrons was relaxed without spin, and then tested for a lower magnetic state in r²SCAN, but in the hybrids only at saddles with a narrow gap. \"HSE06, relaxed\" is no single point, but has each structure converged again in HSE06. At each charge DFT relaxed starting structures about the site, and for a full shell that stayed there a learned potential proposed more. The lowest form at the site was taken, which needn't be the lowest in the cell. Where hops were searched, it then settled, step by step, into any lower minimum that it reaches with its electrons kept, either over less than 0.2 eV or, if that minimum is no hop away, by a way no higher than its lowest hop. Values are for the settled form unless they say otherwise. H was searched throughout one sphere, of radius 3.5 Å about an O, so its forms lie at different places. At +1 it's a hydroxyl. At −1 it was searched as H⁻ on metal, and separately as a hydroxyl beside two electrons that metals trap within 4.2 Å of the H, and a level takes the lower of those in each method unless it says otherwise. That second search mostly began by drawing two metals together as the O between them made way, or by making room for a lone pair on any Sn, Sb or Ge. It had no learned potential, hops or settling, so how fast its form arises is unknown, and charge 0 wasn't started from it. A formation energy has the Fermi level at the conduction edge, counts O from ½O₂ and H from ½H₂ at rest, and has Kumagai and Oba's correction for a charge's images. A level (q/q′) is the Fermi level at which those charges tie. Levels are counted from the same method's conduction edge in the perfect cell, with its atoms at rest, so a negative one is in the gap and a positive one in the band. That edge is at Γ, from a 2×2×2 mesh. Electrons that spread over more than a quarter of the atoms are the band's, and give no value. Atoms' shares and charges, lengths and harmonic wavenumbers are r²SCAN's. A free energy adds the ideal gas and three modes for each atom that comes or goes, and no other change in the film's vibrations or edges. To see whether the glass itself had relaxed, each full shell's form was undone, with any missing O put back in the best of up to 25 holes. A form one hop away wasn't, and may include such a gain. It's the end of one of the lowest few hops, and others may end lower. A metal counts as bonded to O and to H within 2.6 and 2.35 Å for Sn and 2.5 and 2.25 Å for Zn. A bond to O is broken or made if it passes that by 0.15 Å on both sides. Coordinates are in Å from the O, the vacant site, the H or the middle of two H.", "film's_making": "The film is modelled by 6 cubic and periodic cells of 154 atoms, with no surface and no hydrogen of their own. They're fully oxidised (Sn at +4, Zn at +2), so no cation dopes them, and they have no carriers. A learned potential cooled each from a melt, at 30 K/ps from 1,900 to 700 K, at no pressure. Its cations began mixed at random, and cells so small can't show whether they would separate. 1 more of this film's cells was dropped for beginning to crystallise. r²SCAN relaxed the cells to zero pressure, though a cube keeps a shear stress, mostly of 1 to 2 GPa, and aged them: it put a vacancy (neutral, and +2) or a proton at each O, or a hydride beside each metal atom, relaxed, undid that and relaxed again, and kept forms that were over 0.04 eV lower with no O–O or metal–metal bond. A wider search can still find lower ones. A sputtered or ALD film isn't made so, and its structure may differ.", "known_errors": "A random sample of defects was repeated, across some tens of amorphous oxides of In or Sn with various other cations. At the same structures, 34 r²SCAN levels differed in VASP by 0.03 eV, and 70 formation energies by 0.05 (root mean squares; 2 and 4% of the gap). From each method's conduction edge, 136 levels lay on average 0.53 eV higher in r²SCAN than in the RPA with G₀W₀'s edge, and 0.38 higher in HSE06 (20 and 14% of G₀W₀'s gap). DD-PBE0's and HISS's differed from the RPA's by 2 and 4% of it (root mean squares), though their gaps are 19 and 23% wider. None of those was a one-electron level, or that of a hydroxyl's own search. At 16 sites in ten oxides with other cations than In, Ga and Zn, about 50% more starts were added to r²SCAN's search for a hydroxyl at −1. Fourteen kept their energy within 0.05 eV. One came out 0.09 eV higher, and one 0.74 lower, which lowers its level by about a third of r²SCAN's gap. The following tests are of the same methods in amorphous In–Ga–Zn oxides. At 34 sites r²SCAN's search was repeated with twice the effort and another seed. Of their 60 forms, 49 kept their energy within 0.05 eV. Seven came out lower, by up to 0.4 eV (about 30% of r²SCAN's gap), and four higher, by up to 0.75. Forms in five compositions were relaxed again in cells eight times as large, in r²SCAN at the lower cutoff and with no new search. Some bare vacancies then gave their electrons to the band, and fell by 0.4 to 1.5 eV (30% of r²SCAN's gap or more), so the small cell can hold forms that a film wouldn't. They were all three neutral ones whose filled level lay within 0.3 eV of the conduction edge, three of 13 from there to 0.7, and seven of nine at +1 within 0.6, but none of 13 deeper forms. With electrons kept at the defect, 39 levels moved by 0.05 eV (root mean square; 4% of that gap), and 81 formation energies by 0.06, but 20 others, in which more than five atoms move over 0.5 Å, by 0.18 (15%). Those tests were made before the hydroxyl was searched at −1. With about twice the starts its energy stayed within 0.05 eV at 17 of 24 sites, fell at six, by up to 0.3 eV (about 25% of r²SCAN's gap), and rose at one, by 0.4. A site then also starts from the whole cell's other minima, which lowered about one in eight, by a median of 0.3 eV and up to 1.2. Others may be missed by as much. In cells eight times as large, 20 forms with two electrons trapped beside one H were relaxed again too. Five of the nine whose filled level lay over r²SCAN's conduction edge or within 0.3 eV of it gave them to the band, but none of 11 deeper ones. With their electrons kept, their levels moved by 0.05 eV (root mean square; 3% of r²SCAN's gap). With the hydroxyl, 13 r²SCAN levels differed in VASP by 0.02 eV (2% of the gap), and 11 lay on average 0.57 eV over the RPA's, HSE06's 0.36 over, DD-PBE0's 0.04 under and HISS's 0.06 over (19, 12, 1 and 2% of G₀W₀'s gap). The correction for images puts its whole charge at the H, which by a model of two point charges lowers its level by about 0.02 eV.", "lab_check": "Nothing that this method gives for defects in this film has been checked against measurements. Against six measured amorphous oxides with Sn or Mg, HSE06's gaps were on average 31% too narrow, and HISS's and DD-PBE0's 12 and 15% off (root mean squares). What follows is of the same method in oxides of In, Ga and Zn alone. We found no measured thermodynamic level or formation energy of this defect in an amorphous film, so those and their trends with composition are unchecked. r²SCAN and HSE06 make H a shallow donor in crystalline ZnO, In₂O₃ and β-Ga₂O₃, as H or muonium is observed to be, while DD-PBE0 and HISS put its (+1/−1) level 0.3 eV under β-Ga₂O₃'s conduction edge. In dense amorphous InGaZnO₄ each method makes the lowest H⁺ stabler than the lowest H⁻ up to the conduction edge, in all eight cells, and in HSE06 no neutral atom was stable at any of 58 sites, as measured carriers and muons imply. A hydroxyl beside two trapped electrons, which was searched after that check, is stabler than the cell's lowest H⁺ at the edge in one of them in DD-PBE0 and HISS, and in none in r²SCAN or HSE06. With no bar set, H⁻'s filled level there (at the 50 or so sites where it stood out from the valence band) was on average 27% shallower in HSE06 than a measured state that grows with H but may be OH's, and 3 to 6% deeper in HISS and DD-PBE0. Five of hydrogen's harmonic wavenumbers in crystalline ZnO and In₂O₃ were 5.3% from measured ones in r²SCAN (root mean square, with the stretches' anharmonicity taken out), which just misses our bar of 5%. HSE06's gap of amorphous InGaZnO₄ is 21% under measured ones, and DD-PBE0's and HISS's are 8 to 9% over.", "cell": {"atoms": "Sn22 Zn44 O88", "side_Å": 12.43, "film's_density_g/cm³": 5.98}, "site": "cell 3, site 103, an O that was chosen at random, apart from its cell's others", "cell's_gap_eV": {"r²SCAN": 1.36, "HSE06": 2.47, "DD-PBE0": 3.35, "HISS": 3.37, "HSE06, relaxed": 2.56}, "calculated_static_permittivity_in_the_correction": 14.5, "charges": [{"charge": "+1", "starting_structures": "55, of which 8 went to another place or bonding", "hydrogen_is": "a hydroxyl", "hydrogen": [{"nearest_O_Å": 0.977, "next_O_Å": 2.22, "between_those_O_Å": 3.07, "nearest_O's_metals": "Zn at 2.04 Å (4 O), Zn at 2.06 Å (4 O), Sn at 2.29 Å (5 O)", "Bader_charge_e": 0.59}], "from_the_chosen_site_Å": 3.27, "film's_change": {"furthest_move": "O by 0.30 Å"}, "atoms_within_3.5_Å_xyz": "H 0.00 0.00 0.00; O 0.91 -0.09 -0.34; O -1.34 1.22 1.29; Zn 1.20 1.92 -0.58; Zn 2.25 -0.43 1.19; Sn 0.87 -0.27 -2.62; O 0.30 1.63 -2.31; Zn -0.09 -2.06 2.25; Zn 0.03 1.30 2.83; O 1.96 1.23 2.15; O -0.35 -1.84 -2.56; Zn -1.89 2.59 0.13; O -3.28 -0.40 0.08; O 0.18 3.29 0.30; O -0.83 -0.50 3.18; Sn -2.69 -0.05 2.00; O 1.84 -2.11 2.07", "H's_wavenumbers_cm⁻¹": [3560, 945, 758], "formation_energy_eV": {"r²SCAN": -0.6, "HSE06": -0.42, "DD-PBE0": -0.04, "HISS": -0.06, "HSE06, relaxed": -0.39}, "of_which_the_images'_correction_in_r²SCAN_eV": 0.12, "to_add_for_a_free_energy_eV": {"for its H, against 0.05 bar of H₂": {"100 °C": 0.44, "250 °C": 0.57}}}, {"charge": "0", "searched_without": "any start from the hydroxyl beside trapped electrons, which with one electron may be a form too, and the lowest", "starting_structures": "2, of which 2 gave electrons to the conduction band", "no_form": "r²SCAN found none here, and the hybrids weren't tried."}, {"charge": "−1", "searched_as": "H⁻ on metal", "starting_structures": "45, of which 3 went to another place or bonding and 5 gave electrons to the conduction band", "hydrogen_is": "H on metal", "hydrogen": [{"nearest_O_Å": 2.557, "its_metals": "Zn at 1.61 Å (4 O), Sn at 2.04 Å (5 O)", "Bader_charge_e": -0.44}], "from_the_chosen_site_Å": 2.56, "film's_change": {"furthest_move": "Sn by 0.42 Å"}, "atoms_within_3.5_Å_xyz": "H 0.00 0.00 0.00; Zn 0.84 -0.88 1.06; Sn -1.43 0.92 1.13; O -2.33 0.75 -0.74; O 0.19 0.66 2.51; O -0.49 2.58 0.67; O -2.23 -0.90 1.26; O 1.15 -2.49 -0.58; O 2.26 1.15 -1.45; Zn -2.81 -1.15 -0.58; O 2.80 -0.98 1.15; O 0.05 -2.32 2.19; Zn 3.17 0.68 0.18; O -1.71 -1.76 -2.18; Zn 1.00 2.46 2.02; Sn 0.20 -2.39 -2.34", "H's_wavenumbers_cm⁻¹": [1596, 1027, 655], "highest_filled_Kohn–Sham_level_with_over_8%_on_H,_where_near_or_over_the_valence_edge_eV": {"r²SCAN": -1.16, "HSE06": -2.13, "DD-PBE0": -3.0, "HISS": -2.98, "HSE06, relaxed": -2.17}, "formation_energy_eV": {"r²SCAN": 0.89, "HSE06": 0.72, "DD-PBE0": 0.33, "HISS": 0.27, "HSE06, relaxed": 0.69}, "of_which_the_images'_correction_in_r²SCAN_eV": 0.11, "to_add_for_a_free_energy_eV": {"for its H, against 0.05 bar of H₂": {"100 °C": 0.32, "250 °C": 0.44}}}, {"charge": "−1", "searched_as": "a hydroxyl beside two trapped electrons", "starting_structures": "125, of which 14 went to another place or bonding, 48 gave electrons to the conduction band and 8 trapped their charge elsewhere in the film", "hydrogen_is": "a hydroxyl", "hydrogen": [{"nearest_O_Å": 0.965, "next_O_Å": 2.39, "between_those_O_Å": 2.8, "nearest_O's_metals": "Zn at 1.95 Å (4 O), Sn at 2.31 Å (5 O)", "Bader_charge_e": 0.57}], "trapped_electrons": {"of_the_highest_filled_level": "Sn with 5 O has 21% (and gains 0.78 e), Zn with 4 O has 15% (and gains 0.27 e)", "closest_of_those_metals": "Sn–Zn at 2.66 Å, against 3.35 in the perfect film"}, "from_the_chosen_site_Å": 2.38, "film's_change": {"furthest_move": "O by 2.36 Å", "move_over_0.5_Å": "3 O and 1 Zn", "bonds_broken": "3 Zn–O", "bonds_made": "3 Zn–O"}, "atoms_within_3.5_Å_xyz": "H 0.00 0.00 0.00; O 0.35 0.28 0.86; O -2.34 0.45 0.10; O 0.64 -0.90 -2.25; Zn 0.80 -1.01 2.25; Sn -1.50 1.01 2.02; O -1.72 -2.07 -1.19; Sn 0.19 -2.67 -1.26; O -1.92 -1.01 2.19; O 1.12 -2.87 0.48; O 2.84 1.15 -0.61; Sn 1.96 0.64 -2.36; Zn -2.84 -1.36 0.49; Zn 1.86 2.79 -0.31; Zn 3.20 0.42 1.16; O 1.07 2.50 -2.12; O 0.18 0.62 3.43", "H's_wavenumbers_cm⁻¹": [3742, 757, 614], "trapped_electrons'_Kohn–Sham_level_eV": {"r²SCAN": -0.15, "HSE06": -0.76, "DD-PBE0": -1.56, "HISS": -1.32, "HSE06, relaxed": -0.84}, "formation_energy_eV": {"r²SCAN": 0.13, "HSE06": -0.07, "DD-PBE0": -0.43, "HISS": -0.3, "HSE06, relaxed": -0.11}, "of_which_the_images'_correction_in_r²SCAN_eV": 0.1, "to_add_for_a_free_energy_eV": {"for its H, against 0.05 bar of H₂": {"100 °C": 0.43}}, "relaxed_at_+1,_in_r²SCAN_at_the_lower_cutoff": {"over_the_form_given_at_+1_eV": 0.52, "film's_furthest_atom_from_its_first_place_Å": 2.37}}], "level_(+1/−1)_from_the_conduction_edge_eV": {"r²SCAN": 0.36, "HSE06": 0.17, "DD-PBE0": -0.19, "HISS": -0.12, "HSE06, relaxed": 0.14}, "that_level_with_each_form_at_−1_eV": {"searched as H⁻ on metal": {"r²SCAN": 0.74, "HSE06": 0.57, "DD-PBE0": 0.19, "HISS": 0.16, "HSE06, relaxed": 0.54}, "searched as a hydroxyl beside two trapped electrons": {"r²SCAN": 0.36, "HSE06": 0.17, "DD-PBE0": -0.19, "HISS": -0.12, "HSE06, relaxed": 0.14}}, "stable_charge_at_the_conduction_edge,_before_any_hop": {"r²SCAN": "+1", "HSE06": "+1", "DD-PBE0": "−1", "HISS": "−1", "HSE06, relaxed": "+1"}, "those_methods_agree_on_it": false, "notes": ["In the second form at −1, in r²SCAN, the highest filled level lies over the conduction edge or within 0.3 eV of it, so in a larger cell the band may take its electrons.", "In the second form at −1, the film doesn't go back once the defect is undone, but in r²SCAN stays 1.27 eV over where it began."], "note_on_the_runs": "A run of rough relaxations has up to four, with the time of all and the steps of the longest.", "run_times": ["rough r²SCAN relaxations of a search, in our DFT code, 65 runs (154 to 155 atoms): 77 to 3,328 s each on 4 vCPUs (AMD EPYC, Intel Xeon).", "relaxations with a learned potential, and not DFT, 2 runs (155 atoms): 7 s each on one shared H100.", "r²SCAN relaxation and single point, in our DFT code, 5 runs (154 to 155 atoms): 145 to 589 s each on 8 vCPUs (AMD EPYC, Intel Xeon).", "single points in HSE06, DD-PBE0, HISS, with the search for lower states, in our DFT code, 4 runs (154 to 155 atoms): 35 to 65 s each on one H100.", "HSE06 relaxation and single point, in our DFT code, 4 runs (154 to 155 atoms): 19 to 34 s each on one H100.", "r²SCAN force constants by finite differences, in our DFT code, 3 runs (155 atoms): 340 to 651 s each on 8 vCPUs (AMD EPYC, Intel Xeon).", "the molecule H₂ in each method, in our DFT code (2 atoms): 237 s on 8 vCPUs (Intel Xeon).", "single points in r²SCAN, HSE06, DD-PBE0, HISS, with the search for lower states, in our DFT code (154 atoms): 2,688 s on 32 vCPUs (Intel Xeon).", "single points in HSE06, with the search for lower states, in our DFT code (154 atoms): 1,592 s on 32 vCPUs (Intel Xeon)."]}